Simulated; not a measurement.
{"formula": "Cd2TeS", "space_group": "I-42d", "property": "band gap under pressure", "method": {"name": "r²SCAN+rVV10, from cells of slightly less and more volume with the shape and atoms relaxed, at 0 K", "program": "dft", "known_error": "In our tests of r²SCAN on nine mostly stiff crystals without moments, the gap's dE/d ln V was on average 1.0 eV from the measured one and its dE/dP 7 meV per GPa, though a soft crystal's error per GPa can be many times that."}, "notes": ["The slopes leave out spin–orbit coupling, which can change them.", "The remaining notes are on the crystal's structure and ground state.", "Without spin–orbit coupling, a narrow gap in r²SCAN+rVV10 of a compound of Sb, Te, Hg or Tl can be too wide as well as too narrow.", "With spin–orbit coupling a gap in r²SCAN+rVV10 is usually too narrow, so it needn't be nearer the real one than the gap without."], "caution": "The crystal's structure or ground state is in some doubt; see the notes after the results.", "values": {"gap_slope_with_pressure_meV_per_GPa": 55.0, "gap_slope_with_log_volume_eV": -2.85, "least_direct_gap_slope_with_log_volume_eV": -2.85, "hydrostatic_bulk_modulus_GPa": 51.8}, "structure": {"cell": {"a": 6.185, "c": 12.311}, "sites": [["Cd", "8d", 0.2867, 0.25, 0.125], ["Te", "4a", 0, 0, 0], ["S", "4b", 0, 0, 0.5]], "relaxed_in": "r²SCAN+rVV10", "starting_structure": "a calculated one from the Alexandria database"}, "ground_state": {"method": "r²SCAN+rVV10", "program": "dft", "energy_above_hull_meV_per_atom": 19, "band_gap_eV": 1.18, "band_gap_with_spin_orbit_eV": 1.06, "magnetic_order": "none"}, "notes_on_the_results": {"notes": ["With 2% less and more volume (steps of 0.02 in ln V), and the shape and atoms relaxed, the pressure changes by +1.08 and −0.99 GPa, which is a bulk modulus of 51.8 GPa. Each 1% of volume changes a by 0.34% and c by 0.32%.", "The r²SCAN+rVV10 gap changes by +57 meV when squeezed and by −56 meV when stretched, so dE/d ln V is −2.85 eV and dE/dP is 55.0 meV per GPa.", "The gap stays direct, so the least direct gap has nearly the same slope.", "The remaining notes are on the crystal's structure and ground state.", "Learned potentials relaxed some other structures of this formula and put them higher, and DFT didn't calculate them, so one may still be lower."]}, "run_times": {"this_property": ["r²SCAN+rVV10 relaxation in a fixed cell, 5 runs (8 atoms, 200 k-points): from 9 s (2 steps) to 11 s (1 step) on 16 vCPUs (AMD EPYC), summing to 51 s.", "r²SCAN+rVV10 single point with band energies, 3 runs (8 atoms, 36 k-points, bands at 31 k-points): 14 to 18 s each on 4 vCPUs (AMD EPYC), summing to 48 s.", "Together these used 17 vCPU-minutes."]}}